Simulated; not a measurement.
{"formula": "Ca2Pd4Zn5", "space_group": "Fmmm", "property": "relaxed structure and formation energy", "method": {"name": "r²SCAN", "program": "dft", "known_error": "On alloys and other crystals with few anions or none in our tests, it missed measured formation enthalpies by 0.05 eV per atom and volumes by 1.5% on average. Its competing phases and elements may have used any of our builds. Put on one zero, their energies agreed within 0.13 meV per atom in nine of ten, but about one magnetic run in fifty ended in another state."}, "notes": ["A learned potential took the relaxation's first steps, and DFT finished it. No distortion of lower symmetry was looked for, except any that an order of spins or orbitals brings, so the crystal may be unstable against one.", "The hull is built from a list of measured and predicted phases of these elements, in the same method. Most of those were relaxed by a learned potential and then loosely by DFT, which in a few left the potential's cell as it was.", "In our tests the cohesive energies of 22 transition metals missed by 0.4 eV per atom on average, and a compound carries its elements' errors in proportion.", "The states at the Fermi level are averaged over about 0.1 eV.", "A label such as Zn1 counts that element's sites, in the structure's order.", "The formation energy is relative to fcc Ca, fcc Pd (ferromagnetic in r²SCAN, unlike the real metal; the moments lower that metal by about 10 meV per Pd atom) and hcp Zn.", "Our list of phases has no other structure of this formula, so none was compared."], "structure": {"cell": {"a": 5.353, "b": 9.268, "c": 16.246}, "sites": [["Ca", "8i", 0, 0, 0.3563], ["Pd", "16m", 0, 0.1642, 0.1259], ["Zn", "4a", 0, 0, 0], ["Zn", "8e", 0.25, 0.25, 0], ["Zn", "8f", 0.25, 0.25, 0.25]], "relaxed_in": "r²SCAN", "before_relaxation": {"source": "a calculated one from the Alexandria database", "space_group": "Fmmm", "cell": {"a": 5.419, "b": 9.339, "c": 16.45}, "sites": [["Ca", "8i", 0, 0, 0.3561], ["Pd", "16m", 0, 0.1629, 0.1263], ["Zn", "4a", 0, 0, 0], ["Zn", "8e", 0.25, 0.25, 0], ["Zn", "8f", 0.25, 0.25, 0.25]]}}, "values": {"formation_energy_eV_per_atom": -0.575, "energy_above_hull_meV_per_atom": 40, "cohesive_energy_eV_per_atom": 3.11, "band_gap_eV": 0.0, "states_at_fermi_level_per_eV_per_atom": 0.32, "unenhanced_sommerfeld_coefficient_mJ_per_K2_per_mol_of_atoms": 0.75, "density_g_per_cm3": 6.86, "volume_Å3_per_atom": 18.32, "magnetic_order": "none", "dimensions_of_bonding": 3, "is_polar": false, "nearest_neighbours_Å": {"Pd–Zn": 2.55, "Ca–Pd": 3.09}, "neighbours": {"Ca": "6 Pd (4 at 3.09 and 2 at 3.13 Å) and 10 Zn (4 at 3.18 and 6 at 3.55 Å)", "Pd": "5 Zn (3 at 2.55 and 2 at 2.57 Å), 3 Pd (1 at 3.04 and 2 at 3.11 Å) and 3 Ca (2 at 3.09 and 1 at 3.13 Å)", "Zn1": "4 Pd at 2.55 Å, 4 Zn at 2.68 Å and 4 Ca at 3.55 Å", "Zn2": "4 Pd at 2.57 Å, 4 Zn at 2.68 Å and 4 Ca at 3.55 Å", "Zn3": "4 Pd at 2.55 Å, 2 Zn at 2.68 Å and 4 Ca at 3.18 Å"}, "lowest_mixture_of_other_formulas": [{"formula": "CaPd2Zn3", "space_group": "P6/mmm", "share_of_atoms": 0.818, "formation_energy_eV_per_atom": -0.596, "structure_is_by_analogy": true}, {"formula": "Ca2Pd3Zn", "space_group": "R-3m", "share_of_atoms": 0.136, "formation_energy_eV_per_atom": -0.733, "structure_is_from": "Alexandria"}, {"formula": "PdZn", "space_group": "P4/mmm", "share_of_atoms": 0.045, "formation_energy_eV_per_atom": -0.596, "structure_is_from": "the Materials Project"}], "energy_above_that_mixture_meV_per_atom": 40}, "notes_on_the_results": {"notes": ["No lower state came from starting with parallel spins."]}, "run_times": {"relaxation_and_ground_state": ["The learned potential PET-MAD, first guess at the structure, which DFT may not use (11 atoms): 10 s on 4 vCPUs (AMD EPYC).", "r²SCAN single point, 5 runs (11 atoms): from 12 s (189 k-points, light settings) to 27 s (448 k-points) on 4 vCPUs (AMD EPYC), summing to 91 s.", "r²SCAN relaxation (11 atoms, 192 k-points, 5 steps): 9 s on 16 vCPUs (AMD EPYC).", "r²SCAN single point with band energies (11 atoms, 240 k-points, bands at 200 k-points): 15 s on 16 vCPUs (AMD EPYC).", "Together these used 13 vCPU-minutes."]}}